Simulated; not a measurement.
{"formula": "La3ScIn12", "space_group": "P4/mmm", "property": "plasma frequency and Fermi velocity", "method": {"name": "r²SCAN", "program": "The DFT code and BoltzTraP2 26.3.1", "known_error": "In our tests on 28 metals, its plasma frequencies missed the measured ones by 13% in the median and were mostly too high, most of all in the magnets Fe and FeSn, at 1.7 and 2.6 times the measured."}, "notes": ["BoltzTraP2 interpolated the bands from 6090 irreducible k-points. The sums over the Fermi surface are at 300 K, without spin–orbit coupling. The plasma frequency is Drude's, unscreened. All electrons are taken to have one mean free path λ, which isn't calculated. Correlations that make electrons heavier are left out."], "values": {"plasma_frequency_eV": 5.03, "rms_fermi_velocity_1e5_m_per_s": 6.82, "resistivity_times_mean_free_path_1e-16_ohm_m2": 14.6, "lowest_plasma_frequency_eV": 4.93, "highest_plasma_frequency_eV": 5.08, "resistivity_times_mean_free_path_along_best_axis_1e-16_ohm_m2": 14.3, "resistivity_times_mean_free_path_along_worst_axis_1e-16_ohm_m2": 15.1}, "structure": {"cell": {"a": 4.717, "c": 18.721}, "sites": [["La", "1a", 0, 0, 0], ["La", "2g", 0, 0, 0.2589], ["Sc", "1b", 0, 0, 0.5], ["In", "1c", 0.5, 0.5, 0], ["In", "1d", 0.5, 0.5, 0.5], ["In", "2h", 0.5, 0.5, 0.253], ["In", "4i", 0, 0.5, 0.1291], ["In", "4i", 0, 0.5, 0.3864]], "relaxed_in": "r²SCAN", "starting_structure": "a calculated one from the Alexandria database"}, "ground_state": {"method": "r²SCAN", "program": "dft", "energy_above_hull_meV_per_atom": 11, "magnetic_order": "none"}, "notes_on_the_results": {"notes": ["The plasma frequency is 5.08 eV in the ab plane and 4.93 along c, with a root mean square of 5.03. On their own k-mesh, these sums have 0.54 states per eV and atom at the Fermi level.", "The resistivity times λ is 14.3 × 10⁻¹⁶ Ω m² in the ab plane and 15.1 along c, with a harmonic mean of 14.6."]}, "run_times": {"this_property": ["r²SCAN single point with band energies, 17 runs (16 atoms, 144 k-points): from 12 s (bands at 30 k-points) to 2.4 min (bands at 1,523 k-points) on 16 vCPUs (AMD EPYC), summing to 22 min.", "BoltzTraP2, band interpolation and Boltzmann transport, 6 runs (16 atoms, 9 bands): from 4 s (30 irreducible k-points) to 49 s (2,310 irreducible k-points) on 4 vCPUs (AMD EPYC), summing to 86 s.", "BoltzTraP2, band interpolation and Boltzmann transport (16 atoms, 9 bands, 6,090 irreducible k-points): 3.1 min on 32 vCPUs (AMD EPYC).", "Together these used 7.7 vCPU-hours."]}}